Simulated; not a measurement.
{"formula": "C8H15Cl3N2O4", "space_group": "P2_1", "property": "orbital make-up of the electronic states", "method": {"name": "r²SCAN+rVV10, with Löwdin's projections of the states", "program": "our DFT code", "known_error": "In our tests on 61 crystals, our DFT code and VASP agreed within 0.05 eV on a centre and 1 point on a share nine times in ten, but another choice of orbitals often changes a share by 10 to 60% of itself, and typically moves a centre by 0.1 eV, or by 0.3 for an early metal's d and 0.7 for a metal's p."}, "notes": ["Our DFT code projects the states on free atoms' orbitals, made orthogonal by Löwdin's method, and our own script averages over energy, so counts and shares are approximate.", "A shell's centre is the mean energy of the middle 80% of its filled states, over all its element's atoms, and its marks are the means around their 10% and 90% points. Its count includes its share of the bonds, so a formally empty shell has one too.", "What a shell has below the lowest energy that is counted, as in the 2s bands of N, O and F, is left out, so its count can be short.", "Energies are from the valence-band top, and states are counted down to −12 eV. A shell may have gaps between its marks, so its centre is a mean and needn't be a level. Weight in a distant band can pull a mark far out, and the centre too.", "The shares of the highest filled and the lowest empty state are means over any states that are degenerate with them. Those within 0.3 eV can differ, since a flatter band nearby can outweigh that state.", "The rest of the states lies in shells that aren't named, such as most elements' outer s, or in no orbital, as between the atoms.", "The remaining notes are on the crystal's structure and ground state.", "In a crystal of molecules, the gap in r²SCAN+rVV10 was typically 35 to 45% narrower than by G₀W₀ in our tests."], "structure": {"cell": {"a": 5.613, "b": 8.929, "c": 12.331, "beta": 97.89}, "sites": [["C", "2a", 0.1056, 0, 0.1434], ["C", "2a", 0.1565, 0.8959, 0.6574], ["C", "2a", 0.1839, 0.8935, 0.7822], ["C", "2a", 0.2508, 0.8489, 0.14], ["C", "2a", 0.3573, 0.0078, 0.8388], ["C", "2a", 0.3647, 0.8814, 0.4865], ["C", "2a", 0.387, 0.3718, 0.5515], ["C", "2a", 0.3919, 0.8711, 0.6112], ["H", "2a", 0.0075, 0.9102, 0.8087], ["H", "2a", 0.0255, 0.8096, 0.6269], ["H", "2a", 0.0273, 0.7769, 0.4413], ["H", "2a", 0.0786, 1.0022, 0.6258], ["H", "2a", 0.1026, 0.1822, 0.8135], ["H", "2a", 0.2202, 0.7526, 0.3529], ["H", "2a", 0.2438, 0.7831, 0.813], ["H", "2a", 0.2568, 0.6555, 0.4721], ["H", "2a", 0.2806, 0.9878, 0.4597], ["H", "2a", 0.3079, 0.1901, 0.7286], ["H", "2a", 0.3659, 0.998, 0.9273], ["H", "2a", 0.3868, 0.2376, 0.86], ["H", "2a", 0.4692, 0.762, 0.6371], ["H", "2a", 0.4607, 0.4947, 0.1815], ["H", "2a", 0.4768, 0.4567, 0.3578], ["O", "2a", 0.2087, 0.7473, 0.2051], ["O", "2a", 0.2596, 0.4874, 0.5404], ["O", "2a", 0.3234, 0.2474, 0.5868], ["O", "2a", 0.3937, 0.8463, 0.0722], ["N", "2a", 0.2074, 0.7587, 0.4356], ["N", "2a", 0.282, 0.1636, 0.8078], ["Cl", "2a", 0.0499, 0.509, 0.7406], ["Cl", "2a", 0.1059, 0.5105, 0.9781], ["Cl", "2a", 0.31, 0.1531, 0.1464]], "relaxed_in": "r²SCAN+rVV10", "starting_structure": "a measured one from the Crystallography Open Database"}, "values": {"filled_shells": {"C 2p": {"electrons_per_atom": 2.6, "centre_eV": -4.7, "lower_mark_eV": -8.9, "upper_mark_eV": -1.8}, "H 1s": {"electrons_per_atom": 0.6, "centre_eV": -5.32, "lower_mark_eV": -9.5, "upper_mark_eV": -2.0}, "O 2p": {"electrons_per_atom": 4.7, "centre_eV": -2.47, "lower_mark_eV": -6.5, "upper_mark_eV": -0.2}, "N 2p": {"electrons_per_atom": 4.0, "centre_eV": -6.83, "lower_mark_eV": -8.9, "upper_mark_eV": -3.4}, "Cl 3p": {"electrons_per_atom": 5.0, "centre_eV": -2.57, "lower_mark_eV": -6.4, "upper_mark_eV": -1.0}}, "shares_within_0.3_eV_of_the_valence_band_top_percent": {"O 2p": 80, "C 2p": 8, "Cl 3p": 6, "N 2p": 3, "H 1s": 1, "the rest": 2}, "shares_within_0.3_eV_of_the_conduction_band_bottom_percent": {"Cl 3p": 35, "C 2p": 24, "O 2p": 8, "H 1s": 2, "the rest": 31}, "shares_of_the_highest_filled_state_percent": {"O 2p": 83, "C 2p": 9, "N 2p": 3, "H 1s": 1, "Cl 3p": 1, "the rest": 3}, "shares_of_the_lowest_empty_state_percent": {"C 2p": 31, "Cl 3p": 30, "O 2p": 12, "H 1s": 3, "the rest": 24}}, "ground_state": {"method": "r²SCAN+rVV10", "program": "our DFT code", "energy_above_hull_meV_per_atom": 216, "magnetic_order": "none"}, "run_times": {"this_property": ["Our DFT code, r²SCAN+rVV10 single point with density of states (64 atoms, 45 k-points, 350-point k-mesh for the density of states): 3.4 min on 16 vCPUs (AMD EPYC)."]}}